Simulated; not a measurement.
{"material": "ZrO2 with Nd on 12.5% of the cation sites and compensating vacancies on 3.12% of the O sites, stress-free", "wanted": "its permittivity, stiffness and piezoelectric constants", "series": ["ZrO2 with 4 X on cation sites and 2 anion vacancies, in a cell of 32 formula units, stress-free: the element X changes", "Fluorite oxides with 4 Nd on cation sites and 2 anion vacancies, in a cell of 32 formula units, stress-free: the host changes", "ZrO2 with 2n Nd on cation sites and n anion vacancies, in a cell of 32 formula units, stress-free: the number n changes"], "method": "Plane-wave PAW DFT in our DFT code, at 0 K, in a neutral periodic cell of 32 formula units, Zr28Nd4O62, with a smooth cutoff centred at 570 eV (510 in HSE06). Structures were searched with the learned potential PET-MAD, and relaxed on the forces of r²SCAN+rVV10. The cations are in one fixed quasi-random arrangement. Vacancies and guest anions are on the lowest sites that a search of each stress-free phase found. The search for the tetragonal phase leans against forms in which Hf and Zr lose their eighth bond, so such a form can lie lower. The cell's edges are relaxed and its angles held, but for the monoclinic one. The 4f shell of Nd is held in the core. Values in r²SCAN, PBEsol, LDA and HSE06 are each relaxed again in that functional, on its own lattice. Gaps are between the last filled and the first empty level on four k-points that include Γ, after a search for lower electronic states. Optical permittivities and Born charges are by perturbation theory, on k-points that our DFT code refines. The ions' harmonic response, the stiffness and the Berry phases are by finite differences on the k-point (¼, ¼, ¼), and in HSE06 on those four points.", "definitions": "Permittivities are relative and at fixed strain, stiffnesses are at fixed field, and piezoelectric constants are the proper ones. All are those of one domain, with no part from moving walls, hopping defects or a change of phase. Axes 1, 2 and 3 are x, y and z, which lie along or near each cell's a, b and c. In the polar phase a is the long axis, and c points along the polarisation as counted from the fluorite structure. The tetragonal phase has a cell like the fluorite's, and its fourfold axis is that of its largest shift, which is usually a. d33f is along c, with the plane across it clamped. A mean is a third of the trace. The effective polar frequency is that at which one vibration with all the Born charges' strength would give the ions' part of the permittivity. The shifts are means along axis 3, for a field or a strain along it, and linearity is tested only there. Coordinations are Hoppe's effective ones.", "known_errors": ["Mean errors of r²SCAN+rVV10 against measurements at room temperature, with marks that were set beforehand: monoclinic and polar fluorites' static permittivity, 17% on 4 values (mark 25%); bulk yttria-stabilised zirconia's static permittivity, 21% on 4 values (mark 20%) and 44% on 1 change with doping, which misses; doped tetragonal and cubic films' static permittivity, 41% on 6 values (mark 25%), which misses; yttria-stabilised zirconia's optical permittivity, 9% on 1 value (mark 10%).", "For HfO2 and its alloys alone, the sizes were off by these amounts: static permittivity −31 to +145% (8 values).", "For ZrO2 and its alloys alone, the sizes were off by these amounts: static permittivity −11 to +27% (6 values); optical permittivity +9% (1 value).", "Laboratories differ by up to about half on these permittivities. Stiffnesses, piezoelectric constants, strained films and uncompensated vacancies weren't checked against measurements.", "Against denser k-meshes, in one or two doped cells, the semilocal permittivities, stiffnesses and e33 moved by 0.2% at most, and the shears' e by under 2%, but the one k-point splits tetragonal HfO2's two equal principal values by up to 6%.", "In 16 polar cells VASP, along our DFT code's patterns of shifts, differed on average by 2.9% in the ions' part of ε33, 3.7% in e33 and 0.6% in C33.", "In 3 doped hafnias, the standard deviation between two or three quasi-random arrangements was 0 to 2% in the monoclinic phase's mean static permittivity, 1 to 5% in the polar one's, 18 to 39% in the tetragonal one's and 7 to 43% in e33.", "In 5 doped zirconias, the standard deviation between two or three quasi-random arrangements was 0 to 1% in the monoclinic phase's mean static permittivity, 1 to 10% in the polar one's, 2 to 7% in the tetragonal one's and 3 to 32% in e33."], "doubts": ["Some of these results are doubtful; see the notes after them."], "phases": {"polar orthorhombic (Pca2₁)": {"mean_static_permittivity": {"r²SCAN+rVV10": 30.4, "r²SCAN": 31.0, "PBEsol": 32.6, "HSE06": 29.6}, "static_permittivity_11_22_33": {"r²SCAN+rVV10": [23.2, 30.6, 37.5], "r²SCAN": [23.5, 31.9, 37.5], "PBEsol": [24.5, 33.0, 40.2], "HSE06": [22.7, 30.4, 35.8]}, "mean_optical_permittivity": {"r²SCAN+rVV10": 4.93, "r²SCAN": 4.91, "PBEsol": 5.37, "HSE06": 4.57}, "e33_C_per_m2": {"r²SCAN+rVV10": 0.02, "r²SCAN": -0.01, "PBEsol": 0.2, "HSE06": -0.04}, "e31_C_per_m2": {"r²SCAN+rVV10": 0.13, "r²SCAN": -0.23, "PBEsol": 0.35, "HSE06": -0.36}, "e32_C_per_m2": {"r²SCAN+rVV10": -0.57, "r²SCAN": -0.63, "PBEsol": -0.47, "HSE06": -0.61}, "e15_C_per_m2": {"r²SCAN+rVV10": 0.24, "r²SCAN": 0.16, "PBEsol": 0.26, "HSE06": 0.14}, "e24_C_per_m2": {"r²SCAN+rVV10": 0.87, "r²SCAN": 0.85, "PBEsol": 0.96, "HSE06": 0.76}, "d33_pm_per_V": {"r²SCAN+rVV10": 0.4, "r²SCAN": 0.7, "PBEsol": 0.8, "HSE06": 0.6}, "d31_pm_per_V": {"r²SCAN+rVV10": 1.2, "r²SCAN": -0.2, "PBEsol": 2.0, "HSE06": -0.8}, "d32_pm_per_V": {"r²SCAN+rVV10": -2.0, "r²SCAN": -1.8, "PBEsol": -2.1, "HSE06": -1.5}, "d15_pm_per_V": {"r²SCAN+rVV10": 4.2, "r²SCAN": 3.2, "PBEsol": 5.1, "HSE06": 2.8}, "d24_pm_per_V": {"r²SCAN+rVV10": 13.0, "r²SCAN": 12.8, "PBEsol": 15.3, "HSE06": 11.1}, "d33f_pm_per_V": {"r²SCAN+rVV10": 0.03, "r²SCAN": -0.03, "PBEsol": 0.53, "HSE06": -0.1}, "C11_C22_C33_GPa": {"r²SCAN+rVV10": [314, 392, 375], "r²SCAN": [291, 383, 367], "PBEsol": [300, 379, 361], "HSE06": [284, 391, 373]}, "C23_C13_C12_GPa": {"r²SCAN+rVV10": [138, 99, 125], "r²SCAN": [131, 87, 114], "PBEsol": [134, 94, 120], "HSE06": [129, 79, 109]}, "C44_C55_C66_GPa": {"r²SCAN+rVV10": [67, 60, 77], "r²SCAN": [66, 56, 74], "PBEsol": [63, 56, 73], "HSE06": [68, 54, 74]}, "Hill_bulk_and_shear_moduli_GPa": {"r²SCAN+rVV10": [198, 85], "r²SCAN": [187, 82], "PBEsol": [191, 80], "HSE06": [183, 83]}, "gap_eV": {"r²SCAN+rVV10": 4.09, "r²SCAN": 4.14, "PBEsol": 3.61, "HSE06": 5.3}, "lattice_constants_A": {"r²SCAN+rVV10": [5.257, 5.133, 5.175], "r²SCAN": [5.277, 5.142, 5.188], "PBEsol": [5.239, 5.12, 5.161], "HSE06": [5.262, 5.126, 5.173]}, "no_value": {"LDA": "It relaxed to a structure nearer to the cubic phase. It ended 0.22 Å rms from the pure cubic phase, with 0 atoms over 0.7 Å from its sites, and 14% of the way to the polar phase."}, "what_explains_them_in_r²SCAN+rVV10": {"volume_per_cation_site_A3": 34.91, "density_g_per_cm3": 6.129, "by_element": {"Nd": {"coordination": 7.3, "bond_A": 2.389, "bader_charge_e": 2.21, "mean_born_charge_e": 4.14, "shift_against_O_pm_per_MV_per_cm": 1.39, "shift_against_O_pm_per_percent_of_strain": -0.75}, "Zr": {"coordination": 6.5, "bond_A": 2.145, "bader_charge_e": 2.68, "mean_born_charge_e": 5.34, "shift_against_O_pm_per_MV_per_cm": 1.59, "shift_against_O_pm_per_percent_of_strain": -0.14}, "O": {"coordination": 3.3, "bond_A": 2.161, "bader_charge_e": -1.35, "mean_born_charge_e": -2.68}}, "largest_shear_stress_that_the_held_shape_leaves_GPa": 0.5, "anions'_mean_polar_shift_A": 0.173, "vacancies'_and_guest_anions'_sites": [{"what": "anion vacancy", "bonded_sites": ["Zr", "Zr", "Zr"], "nearest_dopant_A": 3.5, "nearest_vacancy_A": 4.8}, {"what": "anion vacancy", "bonded_sites": ["Zr", "Zr", "Zr"], "nearest_dopant_A": 3.7, "nearest_vacancy_A": 4.8}], "effective_polar_frequency_per_cm": 260, "ions'_part_of_the_permittivity_33": {"linear": 32.6, "between fields of ±1 MV/cm": 34.4}, "with_the_ions_clamped": {"e33_C_per_m2": 0.41, "C33_GPa": 427}, "ions'_part_of_e33_C_per_m2": {"linear": -0.4, "between strains of ±0.5%": -0.4}}}, "tetragonal (P4₂/nmc)": {"mean_static_permittivity": {"r²SCAN+rVV10": 34.7, "r²SCAN": 39.1, "PBEsol": 36.6, "LDA": 31.7, "HSE06": 38.7}, "static_permittivity's_principal_values": {"r²SCAN+rVV10": [25.1, 35.0, 44.1], "r²SCAN": [25.2, 40.0, 52.0], "PBEsol": [27.2, 36.2, 46.4], "LDA": [26.0, 31.4, 37.8], "HSE06": [25.5, 37.1, 53.6]}, "mean_optical_permittivity": {"r²SCAN+rVV10": 5.0, "r²SCAN": 4.97, "PBEsol": 5.45, "LDA": 5.45, "HSE06": 4.64}, "Hill_bulk_and_shear_moduli_GPa": {"r²SCAN+rVV10": [198, 71]}, "gap_eV": {"r²SCAN+rVV10": 4.35, "r²SCAN": 4.36, "PBEsol": 3.85, "LDA": 3.86, "HSE06": 5.51}, "lattice_constants_A": {"r²SCAN+rVV10": [5.189, 5.15, 5.147], "r²SCAN": [5.21, 5.161, 5.158], "PBEsol": [5.167, 5.136, 5.133], "LDA": [5.116, 5.096, 5.092], "HSE06": [5.188, 5.145, 5.142]}, "share_of_Hf_and_Zr_with_eight_bonds_of_those_that_vacancies_allow": {"r²SCAN+rVV10": 0.81, "r²SCAN": 0.81, "PBEsol": 0.81, "LDA": 0.81, "HSE06": 0.81}, "what_explains_them_in_r²SCAN+rVV10": {"volume_per_cation_site_A3": 34.38, "density_g_per_cm3": 6.223, "by_element": {"Nd": {"coordination": 7.7, "bond_A": 2.401, "bader_charge_e": 2.22, "mean_born_charge_e": 4.17, "shift_against_O_pm_per_MV_per_cm": 0.84}, "Zr": {"coordination": 6.8, "bond_A": 2.16, "bader_charge_e": 2.69, "mean_born_charge_e": 5.4, "shift_against_O_pm_per_MV_per_cm": 1.22}, "O": {"coordination": 3.5, "bond_A": 2.178, "bader_charge_e": -1.36, "mean_born_charge_e": -2.71}}, "largest_shear_stress_that_the_held_shape_leaves_GPa": 0.3, "anions'_mean_tetragonal_shift_along_a_b_c_A": [0.14, 0.05, 0.06], "vacancies'_and_guest_anions'_sites": [{"what": "anion vacancy", "bonded_sites": ["Zr", "Zr", "Zr", "Zr"], "nearest_dopant_A": 4.1, "nearest_vacancy_A": 6.1}, {"what": "anion vacancy", "bonded_sites": ["Zr", "Zr", "Zr", "Zr"], "nearest_dopant_A": 4.1, "nearest_vacancy_A": 6.1}], "effective_polar_frequency_per_cm": 243, "ions'_part_of_the_permittivity_33": {"linear": 30.2, "between fields of ±1 MV/cm": 30.3}}}, "monoclinic (P2₁/c)": {"mean_static_permittivity": {"r²SCAN+rVV10": 20.2, "r²SCAN": 20.7, "PBEsol": 21.0, "LDA": 19.6, "HSE06": 20.0}, "static_permittivity's_principal_values": {"r²SCAN+rVV10": [17.2, 20.9, 22.4], "r²SCAN": [17.7, 21.4, 23.0], "PBEsol": [17.9, 21.6, 23.4], "LDA": [16.8, 20.2, 21.9], "HSE06": [17.3, 20.4, 22.1]}, "mean_optical_permittivity": {"r²SCAN+rVV10": 4.77, "r²SCAN": 4.73, "PBEsol": 5.17, "LDA": 5.16, "HSE06": 4.41}, "Hill_bulk_and_shear_moduli_GPa": {"r²SCAN+rVV10": [171, 81]}, "gap_eV": {"r²SCAN+rVV10": 4.03, "r²SCAN": 4.06, "PBEsol": 3.56, "LDA": 3.54, "HSE06": 5.17}, "lattice_constants_A": {"r²SCAN+rVV10": [5.343, 5.196, 5.264], "r²SCAN": [5.372, 5.216, 5.268], "PBEsol": [5.338, 5.192, 5.25], "LDA": [5.284, 5.151, 5.215], "HSE06": [5.364, 5.212, 5.247]}, "what_explains_them_in_r²SCAN+rVV10": {"angles_deg": [90.0, 90.0, 98.5], "volume_per_cation_site_A3": 36.14, "density_g_per_cm3": 5.92, "by_element": {"Nd": {"coordination": 6.7, "bond_A": 2.36, "bader_charge_e": 2.2, "mean_born_charge_e": 4.14, "shift_against_O_pm_per_MV_per_cm": 0.64}, "Zr": {"coordination": 6.5, "bond_A": 2.138, "bader_charge_e": 2.67, "mean_born_charge_e": 5.24, "shift_against_O_pm_per_MV_per_cm": 0.63}, "O": {"coordination": 3.3, "bond_A": 2.152, "bader_charge_e": -1.35, "mean_born_charge_e": -2.64}}, "largest_shear_stress_that_the_held_shape_leaves_GPa": 0.4, "vacancies'_and_guest_anions'_sites": [{"what": "anion vacancy", "bonded_sites": ["Nd", "Zr", "Zr"], "nearest_dopant_A": 2.1, "nearest_vacancy_A": 5.5}, {"what": "anion vacancy", "bonded_sites": ["Zr", "Zr", "Zr"], "nearest_dopant_A": 3.6, "nearest_vacancy_A": 5.5}], "effective_polar_frequency_per_cm": 328, "ions'_part_of_the_permittivity_33": {"linear": 16.1, "between fields of ±1 MV/cm": 16.1}}}}, "changes": {"from": "ZrO2, stress-free", "the polar phase's mean static permittivity": {"r²SCAN+rVV10": 5.4, "r²SCAN": 5.2, "PBEsol": 6.2, "HSE06": 4.8, "methods_agree_on_the_sign": "yes"}, "the polar phase's e33, in C/m²": {"r²SCAN+rVV10": 1.68, "r²SCAN": 1.47, "PBEsol": 1.76, "HSE06": 1.37, "methods_agree_on_the_sign": "yes"}, "the polar phase's d33 with its plane clamped, in pm/V": {"r²SCAN+rVV10": 4.46, "r²SCAN": 3.87, "PBEsol": 4.82, "HSE06": 3.46, "methods_agree_on_the_sign": "yes"}, "the tetragonal phase's mean static permittivity": {"r²SCAN+rVV10": -14.0, "r²SCAN": -17.7, "PBEsol": -14.9, "LDA": -8.5, "HSE06": -13.6, "methods_agree_on_the_sign": "yes"}, "the monoclinic phase's mean static permittivity": {"r²SCAN+rVV10": 0.4, "r²SCAN": 0.6, "PBEsol": 0.4, "LDA": 0.1, "HSE06": 0.8, "methods_agree_on_the_sign": "too close to tell"}}, "r²SCAN+rVV10_structure_of_the_polar_phase": {"cell_A": [[10.514, 0.0, 0.0], [0.0, 10.265, 0.0], [0.0, 0.0, 10.35]], "fractional_positions": {"Nd": "0.0006 0.0059 0.0007; 0.7524 0.4922 0.7353; 0.5021 0.4979 0.4910; 0.5006 0.2427 0.2500", "Zr": "0.9828 0.9918 0.5109; 0.0129 0.7576 0.7532; 0.0125 0.7585 0.2468; 0.9843 0.4966 0.9916; 0.9936 0.4947 0.4880; 0.0150 0.2622 0.7462; 0.9939 0.2618 0.2395; 0.7646 0.9940 0.7558; 0.7653 0.9944 0.2551; 0.7380 0.7617 0.0050; 0.7341 0.7612 0.5034; 0.7610 0.4962 0.2466; 0.7331 0.2642 0.9969; 0.7583 0.2495 0.4817; 0.4921 0.9915 0.0085; 0.4731 0.9770 0.4948; 0.5193 0.7616 0.7620; 0.5118 0.7525 0.2495; 0.4856 0.4974 0.0017; 0.4995 0.2513 0.7609; 0.2670 0.9910 0.7606; 0.2583 0.9851 0.2397; 0.2372 0.7485 0.9938; 0.2293 0.7552 0.5065; 0.2644 0.4946 0.7499; 0.2559 0.4912 0.2485; 0.2437 0.2601 0.0083; 0.2580 0.2595 0.5149", "O": "0.8648 0.8590 0.8767; 0.8801 0.8529 0.6278; 0.8613 0.8676 0.3802; 0.8820 0.8631 0.1364; 0.9299 0.5981 0.8270; 0.8252 0.5903 0.5453; 0.9309 0.5946 0.3135; 0.8188 0.5992 0.0738; 0.8694 0.3486 0.8721; 0.9013 0.3528 0.6080; 0.8687 0.3680 0.3646; 0.8832 0.3705 0.1172; 0.9240 0.1014 0.8138; 0.8221 0.0917 0.5864; 0.9155 0.1172 0.3596; 0.8429 0.1283 0.1178; 0.6159 0.8986 0.8813; 0.6250 0.9131 0.6267; 0.6047 0.8737 0.3819; 0.6392 0.8913 0.1350; 0.6702 0.6652 0.8461; 0.5928 0.6618 0.6069; 0.6689 0.6461 0.3384; 0.5681 0.6592 0.0815; 0.6006 0.3843 0.8747; 0.6315 0.3190 0.6149; 0.6373 0.3777 0.3633; 0.6353 0.3969 0.1133; 0.6692 0.1513 0.8279; 0.6456 0.1140 0.3778; 0.5998 0.1380 0.0803; 0.3680 0.8605 0.8783; 0.3785 0.8627 0.6267; 0.3620 0.8546 0.3760; 0.3866 0.8647 0.1294; 0.4259 0.5988 0.8331; 0.3190 0.6076 0.5874; 0.4176 0.5953 0.3082; 0.3155 0.5942 0.0759; 0.3589 0.3583 0.8761; 0.3842 0.3632 0.6335; 0.3512 0.3667 0.3774; 0.3771 0.3694 0.1191; 0.4155 0.1017 0.8610; 0.3787 0.1184 0.6217; 0.3496 0.1064 0.3784; 0.3494 0.1089 0.1071; 0.1254 0.8821 0.8664; 0.1345 0.8944 0.6246; 0.1087 0.9043 0.3695; 0.1449 0.8711 0.1241; 0.1741 0.6489 0.8306; 0.0660 0.6578 0.5800; 0.1694 0.6460 0.3411; 0.0692 0.6510 0.0792; 0.1157 0.3881 0.8702; 0.1426 0.3954 0.6196; 0.1138 0.3603 0.3695; 0.1275 0.3849 0.1169; 0.1671 0.1405 0.8630; 0.1012 0.1454 0.5828; 0.1196 0.1306 0.1616"}}, "notes_on_the_results": {"doubts": ["In every method the polar cell lies 42% of the way from the pure phase to the tetragonal phase, so its piezoelectric constants can be far from an undistorted one's."]}, "run_times": ["one phase's search with PET-MAD, and its r²SCAN+rVV10 relaxations in our DFT code, 6 runs (94 atoms): 1,367 to 5,402 s each on 8 vCPUs (AMD EPYC).", "r²SCAN+rVV10 relaxations and responses to fields and strains, for 3 phases, in our DFT code (94 atoms): 3,797 s on 16 vCPUs (AMD EPYC).", "the phases relaxed again in r²SCAN, in our DFT code, with steps from PET-MAD (94 atoms): 230 s on 8 vCPUs (AMD EPYC).", "r²SCAN relaxations and responses to fields and strains, for 3 phases, in our DFT code (94 atoms): 1,746 s on 16 vCPUs (AMD EPYC).", "the phases relaxed again in PBEsol, in our DFT code, with steps from PET-MAD (94 atoms): 192 s on 8 vCPUs (AMD EPYC).", "PBEsol relaxations and responses to fields and strains, for 3 phases, in our DFT code (94 atoms): 1,273 s on 16 vCPUs (AMD EPYC).", "the phases relaxed again in LDA, in our DFT code, with steps from PET-MAD (94 atoms): 263 s on 8 vCPUs (AMD EPYC).", "LDA relaxations and responses to fields and strains, for 2 phases, in our DFT code (94 atoms): 570 s on 16 vCPUs (AMD EPYC).", "HSE06 relaxations and responses to fields and strains, for 3 phases, in our DFT code (94 atoms): 380 s on one H200."]}